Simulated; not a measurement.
{"formula": "K2NiNp3O12", "space_group": "P-1", "property": "orbital make-up of the electronic states", "method": {"name": "r²SCAN+U (U = 2.4 eV on Ni and 1 eV on Np), with Löwdin's projections of the states", "program": "dft", "known_error": "We haven't tested it with a U on an f shell, and without a U another choice of orbitals often changes a share by 10 to 60% of itself, and typically moves a centre by 0.1 eV, or by 0.3 for an early metal's d and 0.7 for a metal's p."}, "notes": ["The DFT code projects the states on free atoms' orbitals, made orthogonal by Löwdin's method, and our own script averages over energy, so counts and shares are approximate.", "A shell's centre is the mean energy of the middle 80% of its filled states, over all its element's atoms, and its marks are the means around their 10% and 90% points. Its count includes its share of the bonds, so a formally empty shell has one too.", "What a shell has below the lowest energy that is counted, as in the 2s bands of N, O and F, is left out, so its count can be short.", "Energies are from the valence-band top, and states are counted down to −12 eV, or −17 for K 3p. A shell may have gaps between its marks, so its centre is a mean and needn't be a level. Weight in a distant band can pull a mark far out, and the centre too.", "The U lowers the filled states of the shell that it acts on and raises the empty ones, so these figures depend on its size.", "In reality the 5f states of Np are much changed by spin–orbit coupling and by correlation, which are left out, so their figures are only a rough guide.", "The shares of the highest filled and the lowest empty state are means over any states that are degenerate with them. Those within 0.3 eV can differ, since a flatter band nearby can outweigh that state.", "The rest of the states lies in shells that aren't named, such as most elements' outer s, or in no orbital, as between the atoms. Most metals' empty p shells aren't projected on, so their neighbours' counts and shares take in part of that weight.", "The d shell of Np is wide enough to take in part of the neighbours' states, so its weight in the filled states can be too high.", "The remaining notes are on the crystal's structure and ground state.", "The ground state's moments on neptunium are the spins alone, without the orbital moments that spin–orbit coupling brings. The real moments on neptunium, and their order, may be quite different, or they may vanish.", "In our tests on oxides, the gap in r²SCAN with a U missed measured ones by 0.5 eV on average, and was about as often too wide as too narrow.", "With spin–orbit coupling a gap in r²SCAN+U is usually too narrow, so it needn't be nearer the real one than the gap without.", "r²SCAN+U can choose the wrong magnetic order, or give one to a crystal that really has none.", "With a U, an order of the d orbitals can distort a crystal far more than it really does."], "caution": "The crystal's structure or ground state is in some doubt; see the notes after the results.", "structure": {"cell": {"a": 7.315, "b": 7.367, "c": 7.412, "alpha": 64.94, "beta": 65, "gamma": 65}, "sites": [["K", "2i", 0.4917, 0.672, 0.6992], ["Ni", "1a", 0, 0, 0], ["Np", "1b", 0, 0, 0.5], ["Np", "1c", 0, 0.5, 0], ["Np", "1d", 0.5, 0, 0], ["O", "2i", 0.0532, 0.0602, 0.6888], ["O", "2i", 0.0681, 0.6867, 0.0525], ["O", "2i", 0.0731, 0.6623, 0.7006], ["O", "2i", 0.3023, 0.9371, 0.3481], ["O", "2i", 0.3097, 0.9504, 0.9303], ["O", "2i", 0.3363, 0.3138, 0.947]], "relaxed_in": "r²SCAN+U (U = 2.4 eV on Ni and 1 eV on Np)", "starting_structure": "a calculated one from the Alexandria database"}, "values": {"filled_shells": {"K 3p": {"electrons_per_atom": 6.0, "centre_eV": -12.38, "lower_mark_eV": -12.4, "upper_mark_eV": -12.3}, "Ni 3d": {"electrons_per_atom": 8.1, "centre_eV": -2.61, "lower_mark_eV": -5.0, "upper_mark_eV": -0.9}, "Np 6d": {"electrons_per_atom": 1.7, "centre_eV": -3.44, "lower_mark_eV": -4.6, "upper_mark_eV": -1.9}, "Np 5f": {"electrons_per_atom": 3.5, "centre_eV": -1.9, "lower_mark_eV": -3.5, "upper_mark_eV": -0.2}, "O 2p": {"electrons_per_atom": 4.5, "centre_eV": -2.39, "lower_mark_eV": -4.3, "upper_mark_eV": -0.6}}, "shares_within_0.3_eV_of_the_valence_band_top_percent": {"O 2p": 51, "Np 5f": 39, "Ni 3d": 4, "the rest": 6}, "shares_within_0.3_eV_of_the_conduction_band_bottom_percent": {"Np 5f": 98, "O 2p": 2}, "shares_of_the_highest_filled_state_percent": {"O 2p": 68, "Np 5f": 22, "the rest": 10}, "shares_of_the_lowest_empty_state_percent": {"Np 5f": 100}, "other_spins_edge_below_the_valence_band_top_eV": 0.01, "other_spins_edge_above_the_conduction_band_bottom_eV": 0.02, "top_and_bottom_have_opposite_spins": true}, "ground_state": {"method": "r²SCAN+U", "program": "dft", "energy_above_hull_meV_per_atom": 91, "magnetic_order": "ferromagnetic"}, "notes_on_the_results": {"notes": ["The highest energy at which K 3p holds most of the states is −12.24 eV, and the next band begins 6.50 eV above that.", "The remaining notes are on the crystal's structure and ground state.", "The crystal's relaxation moved far from the starting structure.", "The crystal's relaxation began in space group R-3m with 18 atoms in the primitive cell, and didn't keep that symmetry.", "The electrons with a U may settle in several states, and this is the lowest that a search found in this cell."]}, "run_times": {"this_property": ["r²SCAN+U single point with density of states (18 atoms, 4×4×4 k-mesh, 9×9×9 k-mesh for the density of states, spin-polarised): 4.2 min on 16 vCPUs (AMD EPYC)."]}}